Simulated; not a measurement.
{"formula": "Ba2YReO6", "space_group": "Fm-3m", "property": "magnetic ordering temperature, exchange couplings and magnons", "method": {"name": "r²SCAN linear response, with a classical Monte Carlo", "program": "The DFT code and UppASD 6.0.2"}, "notes": ["These values belong to the calculated collinear order, which may well not be the real one, and another order would have others.", "The spins are turned slightly, with all the electrons free to relax, and the energy is mapped on E = −Σ J e·e over pairs of unit vectors, so a positive J favours parallel spins.", "The model leaves out anisotropy, which can hold a collinear order against a small gain.", "The Curie–Weiss temperature is much rougher than an ordering temperature, and can have the wrong sign where couplings compete.", "A coupling's neighbours are the number of such pairs that an atom of its first site has, on average.", "The values leave out spin–orbit coupling.", "The remaining notes are on the crystal's structure and ground state.", "Without a U, r²SCAN can turn an insulating oxide or halide with moments into a metal.", "The magnetic orders were compared without spin–orbit coupling, which is strong on Re, and can change which is lowest.", "r²SCAN can give a metal moments that are too large, or that the real one lacks, and can choose the wrong order."], "caution": "Some of these results are doubtful; see the notes after them.", "values": {"curie_temperature_K": null, "mean_field_temperature_K": null, "curie_weiss_temperature_K": 163, "model_keeps_the_order": false, "magnon_bandwidth_meV": null, "mean_spins_with_what_they_induce_μB": {"Re": 2.0}, "chief_couplings": [{"pair": "Re–Re", "distance_Å": 5.93, "neighbours": 12, "J_meV": 8.1}, {"pair": "Re–Re", "distance_Å": 8.38, "neighbours": 6, "J_meV": -8.3}, {"pair": "Re–Re", "distance_Å": 11.86, "neighbours": 12, "J_meV": -0.37}]}, "measured": ["Measured: Curie-Weiss temperature -480 K (double perovskite).", "Measured: Curie-Weiss temperature -616 K (double perovskite)."], "structure": {"cell": {"a": 8.384}, "sites": [["Ba", "8c", 0.25, 0.25, 0.25], ["Y", "4a", 0, 0, 0], ["Re", "4b", 0.5, 0.5, 0.5], ["O", "24e", 0.2655, 0, 0]], "relaxed_in": "r²SCAN", "starting_structure": "a calculated one from the Materials Project"}, "ground_state": {"method": "r²SCAN", "program": "dft", "energy_above_hull_meV_per_atom": 0, "magnetic_order": "ferromagnetic", "kind_of_order_is_decided_in_this_method": false}, "notes_on_the_results": {"notes": ["An oxide or a halide without a gap is often a false metal, whose couplings can be far from the real crystal's.", "In this calculation it is a metal.", "All of one atom's couplings add up to: Re +42.1 meV. The model fades them out between 12 and 24 Å, and each sum is of the faded ones, though the chief couplings are given whole.", "Cooled in UppASD, the model ends in a spiral with a period of about 15 Å, 2.9 meV per spin below this order. That gain is 12.0% of the cooled state's energy. In that state the Re–Re pairs at 5.93 Å that are parallel in this order have a mean cosine of +0.31, and the Re–Re pairs at 8.38 Å that are parallel in this order have a mean cosine of −0.38.", "In a classical Monte Carlo (UppASD) the cooled state orders at 66 K, against 185 K in mean field. Since that state isn't the collinear order that was calculated, neither of its temperatures is given as a value. Couplings from small turns may not hold so far from the calculated order, so they suggest only that turning some spins would lower it.", "The response is on a k-mesh of 729 points, with a smearing of 0.1 eV.", "A metal's distant couplings converge slowly. In our test on 142 metals of up to 16 atoms, by the force theorem, a k-mesh 1.5 times as fine, with the couplings faded out by 36 Å, changed the mean-field temperature by a median 1%. It changed those stiffnesses and magnon speeds that we would give as values by a median 3%, and one in ten by over 14%, and it reversed the order's stability against small turns in 9 of the metals.", "The remaining notes are on the crystal's structure and ground state.", "The magnetic order is undecided, since the lowest states are too close to rank with confidence.", "The Re ions lie on a symmetry axis and, by a rough count from the net moment, may have their d level partly filled. Uniform strains that split it led to no clearly lower state, but no run started from a Jahn–Teller distortion that alternates from ion to ion. So r²SCAN could have missed a gap that needs such a distortion, or an order of the orbitals or charges."]}, "run_times": {"this_property": ["r²SCAN single point (10 atoms, 5×5×5 k-mesh, spin-polarised, light settings): 8 s on 4 vCPUs (AMD EPYC).", "r²SCAN single point with exchange couplings (10 atoms, 9×9×9 k-mesh, spin-polarised): 6.1 min on 4 vCPUs (Intel Xeon).", "UppASD, classical Heisenberg Monte Carlo temperature scan with the model's ground state (1 spin and 190 couplings per cell, supercells of some thousands of spins): 12 min on 2 vCPUs (AMD EPYC).", "Together these used 48 vCPU-minutes."]}}